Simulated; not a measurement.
{"formula": "CaIrO3", "space_group": "Pnma", "property": "band gap", "method": {"name": "HSE06, without phonons or spin–orbit coupling", "program": "dft", "known_error": "In our one test on a magnet of a 4d or 5d metal HSE06's gap was about 2 eV wider than the measured one, and in 44 magnetic insulators of 3d metals it missed by 0.7 eV on average."}, "notes": ["The least direct gap is taken within one spin.", "HSE06's band edges were sought on its k-mesh, at points where the ground state's bands lie at or near their edges, and where its own levels pointed to a narrower gap. So a place that symmetry doesn't fix is usually taken from those bands, and is only rough.", "HSE06 with spin–orbit coupling isn't set up here for magnets.", "Spin–orbit coupling, which is left out, may change this gap.", "An atomic sphere holds only a third to three quarters of a 4d or 5d ion's spin.", "Coordinates of k are in the reciprocal axes of the conventional cell.", "The remaining notes are on the crystal's structure and ground state.", "A real form can lie above another if it is made at high pressure or temperature. DFT can also misrank two forms, as r²SCAN puts rutile above anatase, and hcp Co above bcc.", "Without a U, r²SCAN can turn an insulating oxide or halide with moments into a metal.", "r²SCAN can give a metal moments that are too large, or that the real one lacks, and can choose the wrong order."], "caution": "Some of these results are doubtful; see the notes after them.", "values": {"band_gap_eV": 0.33, "gap_type": "indirect", "valence_top_at": "near k = (0.12, 0.25, 0.13)", "conduction_bottom_at": "near k = (0.31, 0, 0.12)", "least_direct_gap_eV": 0.39, "least_direct_gap_at": "near k = (0.28, 0, 0.14)", "band_gap_with_spin_orbit_eV": null, "sizes_of_the_largest_moments_within_atomic_spheres_μB": {"Ir": 0.49, "O": 0.12}}, "measured": ["Measured on CaIrO3 (post-perovskite, Cmcm): band gap 0.34 eV (resistivity)."], "structure": {"cell": {"a": 5.632, "b": 7.657, "c": 5.296}, "sites": [["Ca", "4c", 0.0653, 0.25, 0.4797], ["Ir", "4a", 0, 0, 0], ["O", "4c", 0.4593, 0.25, 0.6083], ["O", "8d", 0.1965, 0.5531, 0.6899]], "relaxed_in": "r²SCAN", "starting_structure": "a calculated one from the Materials Project"}, "ground_state": {"method": "r²SCAN", "program": "dft", "energy_above_hull_meV_per_atom": 39, "band_gap_eV": 0.0, "band_gap_with_spin_orbit_eV": 0.0, "magnetic_order": "ferromagnetic"}, "notes_on_the_results": {"notes": ["At their nearest, the two edges' k-points lie 0.29 Å⁻¹ apart.", "Both edges belong to the minority spin.", "HSE06 can hold up moments and open a false gap in a compound of a 4d or 5d metal that is really a metal, as many ruthenates and molybdates are.", "The remaining notes are on the crystal's structure and ground state.", "The crystal lies 39 meV per atom above another structure of this formula, a measured one (COD 9010357) in space group Cmcm.", "The moments vanish in a run with spin–orbit coupling, so the magnetic order that is given may exist only without it."]}, "run_times": {"this_property": ["HSE06 single point with band energies, 5 runs (20 atoms, 64 k-points, spin-polarised): from 5.2 min (bands at 11 k-points) to 12 min (bands at 12 k-points) on 16 vCPUs, summing to 41 min.", "PBEsol+U single point, 6 runs (20 atoms, 18 k-points, spin-polarised): 7 to 12 s each on 4 vCPUs (AMD EPYC), summing to 62 s.", "PBEsol+U search for the lowest filling of the orbitals (20 atoms, 18 k-points, spin-polarised, light settings): 84 s on 4 vCPUs (AMD EPYC).", "Together these used 11 vCPU-hours."]}}